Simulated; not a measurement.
{"material": "amorphous SiO₂/largely crystalline HfO₂ with an oxide layer of 50% Mg and 50% Tm, at 3.6×10¹⁴ cations/cm²", "family": "thinner and thicker dipole layers between amorphous silica and largely crystalline hafnia", "design": {"dopant": "Mg", "codopant": "Tm", "share": 50, "cations": 4}, "added_cations_1e14_per_cm2": {"Mg": 1.81, "Tm": 1.81}, "method": "Learned potentials made this structure. NEP89 quenched the two films, and PET-MAD relaxed them, and then, with every mass set to 25 u, melted the middle of the stack at 5000 K, held it at 3200 K for 4.5 ps, cooled it to 1400 K in 9 ps and then to 100 K, and relaxed it. r²SCAN in our DFT code at 500 eV (PAW, Γ point, dipole correction) then relaxed it for up to 12 steps, towards 0.12 eV/Å. Atoms tagged 0 stayed where the potentials put them, and those tagged 2 moved as one body. The undoped stacks' and crystalline oxides' values were calculated beforehand in our DFT code, with the same PAW files. A threshold shift is the vacuum step of a blank, which is the same stack with a layer of HfO₂, less this stack's. The learned potential is poor for open 4f shells, so it melted Lu in place of Tm, and only the DFT relaxation tells the two apart. There Tm is trivalent, with its 4f electrons held in the core, so their levels are left out of the gap. The blank's layer has as many cations as this one. What HSE06 adds to the blank is taken from a blank with eight. No cell was tested for whether bonds still join the silica to the hafnia.", "check_against_measurements": "At this dose the method failed its check. With La, Al and Y, mean shifts from the blank were 0.165 V off, where predicting no shift gives 0.166, though the three came out in the measured order. From the stack with no layer, which wasn't the check's zero, they were 0.05 V off. The measured values were interpolated or scaled from other doses, and the other elements and quantities are unchecked at this one. Measured with Mg alone, in other stacks: −0.2 V (Ritzenthaler et al., ICICDT 2015) and −0.5 V (Sato et al., VLSI Symposium 2008), both at unknown doses. No measured shift was compared for Tm.", "limits": "There is no silicon channel, gate metal or fixed charge, and the layer was put at the interface by hand. The potentials have no explicit long-range electrostatics. PET-MAD's energies favour large dipoles more than r²SCAN's do, so it probably exaggerates differences between layers. The slab's free faces can set its gap. The melt's height is fixed by an assumed volume for each oxide, which the added thickness mostly repeats.", "note": "This is one small glass. Its step scatters from glass to glass by 0.6 to 1.2 V, depending on the layer, so only the mean of many is a prediction. A state's shares are as our DFT code divides it among the atoms, and another division would give other shares.", "caution": "Some of these results are doubtful; see the notes after them.", "zero_of_the_shifts": "The blank only adds HfO₂ to HfO₂, which should shift nothing, yet its vacuum step lies 0.21 ± 0.05 V from that of the stack with no layer, for an unknown cause. So the zero of these shifts is unsure by about that much, and those from the blank were mostly more negative than the measured ones.", "threshold_shift_of_all_cells_V": {"mean": -0.26, "standard_error": 0.084, "cells": 127, "mean_from_the_stack_with_no_layer": -0.047}, "r2SCAN": {"vacuum_step_hafnia_less_silica_eV": -1.198, "slab_gap_eV": 4.38, "highest_filled_state_shares": {"Si": 0.03, "O": 0.94, "Hf": 0.02, "Mg": 0.01, "Tm": 0.0}, "lowest_empty_state_shares": {"Si": 0.0, "O": 0.4, "Hf": 0.59, "Mg": 0.0, "Tm": 0.0}, "threshold_shift_V": -0.495, "largest_force_left_eV_per_angstrom": 0.198, "dopants": {"Mg": {"effective_coordination_number": 4.38, "oxygen_bond_angstrom": 2.029, "share_of_its_oxygens_on_Si": 0.67, "share_of_its_oxygens_on_Hf": 0.44}, "Tm": {"effective_coordination_number": 4.38, "oxygen_bond_angstrom": 2.159, "share_of_its_oxygens_on_Si": 0.56, "share_of_its_oxygens_on_Hf": 0.56}}, "Si_O_Si_bridges": 43, "oxygens_on_one_Si": 10, "O_O_bonds": 0}, "structure_from_the_learned_potentials": {"cell_angstrom": [10.5, 10.5, 27.0], "elements": "Si Si O O O Si O Si Si O O Si O O Si O O O O O O Si O O Si Si Si Si O O O Si O O O O Si O Si O O O O O Si O O O Si O O Si O Si O O Si O O O Si O Si O O O O O Si O Si O Hf O Hf O O O O O O O O O Hf Hf Hf Hf O O O O O O O Hf Hf Hf O O O O O Hf Hf O O O O Hf O Hf O O O Hf O Hf Hf O Hf O O Hf O O O O Hf Hf Hf O Hf O O O O O Hf O Hf O O O O O O Mg O Tm Mg O Tm", "tags": "110100111011100001001011010000100110001000000011011111000101111100111011111111111121212121222112112221222221222212122122121212212121112121111222111111111", "positions_angstrom": [[10.214, 4.186, 12.224], [5.837, 7.617, 9.505], [6.332, 1.3, 5.154], [2.753, 7.248, 12.105], [5.314, 8.679, 8.361], [4.929, 1.329, 6.008], [3.794, 4.782, 12.184], [7.702, 4.1, 10.577], [1.958, 7.904, 13.474], [9.841, 3.925, 6.881], [6.334, 4.807, 11.191], [6.61, 1.374, 11.686], [0.088, 2.728, 11.579], [1.359, 10.039, 5.4], [8.41, 9.022, 7.348], [3.289, 8.158, 5.581], [5.456, 6.79, 6.377], [9.006, 4.773, 11.281], [3.045, 9.826, 7.593], [9.927, 9.384, 6.919], [4.531, 6.678, 9.952], [8.284, 3.799, 7.343], [2.142, 1.402, 10.699], [6.815, 0.884, 13.283], [10.483, 0.13, 6.046], [9.595, 8.768, 12.911], [7.74, 1.018, 5.928], [6.879, 6.454, 7.072], [4.402, 2.863, 6.088], [0.426, 1.409, 6.916], [9.969, 0.689, 10.002], [3.821, 6.833, 6.36], [3.861, 0.31, 5.317], [4.084, 10.381, 16.114], [9.82, 4.331, 13.793], [8.003, 7.577, 6.743], [0.567, 2.962, 7.307], [3.082, 6.84, 7.838], [0.578, 1.92, 10.253], [7.867, 2.301, 6.915], [8.279, 9.181, 8.94], [9.19, 0.723, 5.175], [6.716, 6.516, 8.691], [3.444, 5.372, 5.733], [4.472, 10.071, 8.367], [1.948, 3.514, 6.733], [5.8, 4.262, 13.953], [4.198, 0.045, 9.817], [2.856, 9.693, 5.963], [9.05, 7.357, 13.496], [7.485, 2.659, 11.304], [3.499, 5.829, 9.013], [6.217, 8.311, 10.854], [8.081, 0.689, 14.385], [8.104, 3.951, 8.934], [0.556, 2.949, 8.925], [3.469, 4.04, 6.683], [1.632, 6.596, 14.26], [7.447, 10.14, 6.71], [8.975, 9.842, 14.018], [5.383, 5.034, 12.555], [2.768, 8.99, 14.385], [2.49, 5.631, 11.691], [1.053, 5.094, 12.131], [3.98, 4.497, 8.188], [5.157, 0.792, 7.541], [2.351, 5.488, 10.072], [7.285, 0.32, 10.666], [3.59, 0.707, 11.106], [7.414, 4.981, 6.647], [8.693, 10.121, 10.227], [9.116, 9.142, 11.434], [7.686, 6.398, 17.67], [8.211, 5.552, 15.648], [7.502, 1.505, 17.693], [3.972, 2.546, 16.041], [9.177, 0.124, 17.904], [7.364, 2.972, 16.224], [4.949, 1.588, 11.661], [0.306, 7.759, 16.191], [5.923, 5.367, 17.361], [0.465, 5.0, 16.172], [2.28, 9.569, 21.838], [5.829, 7.782, 18.211], [2.278, 2.885, 20.312], [2.196, 3.912, 16.577], [5.777, 8.134, 20.318], [9.325, 9.179, 16.559], [4.028, 6.731, 19.832], [3.816, 5.079, 16.082], [9.279, 9.565, 21.842], [7.527, 9.253, 20.025], [2.277, 1.509, 21.784], [9.264, 7.923, 18.182], [5.692, 2.656, 18.126], [4.03, 0.22, 21.409], [2.263, 9.101, 16.503], [9.318, 3.603, 15.728], [2.278, 6.759, 21.787], [0.528, 9.252, 20.022], [0.531, 6.732, 19.831], [5.828, 8.893, 14.48], [0.528, 4.003, 20.019], [5.778, 2.886, 20.312], [7.529, 0.218, 21.41], [2.276, 4.318, 21.838], [7.526, 6.733, 19.831], [2.239, 5.329, 18.023], [4.027, 1.482, 19.828], [7.528, 5.469, 21.411], [0.53, 1.481, 19.826], [9.278, 2.885, 20.312], [2.329, 0.12, 17.893], [5.779, 4.314, 21.841], [5.864, 0.131, 17.893], [4.028, 5.469, 21.413], [7.529, 1.481, 19.827], [5.746, 9.069, 16.607], [0.529, 5.468, 21.41], [9.279, 6.756, 21.785], [0.505, 1.24, 17.668], [4.028, 4.003, 20.024], [2.186, 7.86, 18.134], [9.278, 8.135, 20.316], [2.32, 2.634, 18.158], [4.031, 9.255, 20.021], [9.278, 1.505, 21.78], [9.292, 2.602, 18.002], [2.279, 8.135, 20.315], [4.072, 1.278, 17.705], [0.529, 0.22, 21.408], [4.065, 7.882, 16.416], [4.054, 6.403, 17.701], [9.002, 1.958, 14.518], [5.778, 9.563, 21.846], [0.533, 10.255, 16.198], [9.279, 4.316, 21.839], [7.516, 0.21, 15.87], [5.526, 3.884, 15.977], [0.666, 2.534, 16.121], [0.454, 6.404, 17.763], [5.779, 1.503, 21.779], [7.529, 4.003, 20.022], [5.775, 6.754, 21.787], [0.694, 8.761, 12.893], [7.55, 8.004, 16.247], [5.544, 6.595, 12.944], [10.319, 6.185, 14.654], [3.59, 9.992, 12.172], [4.494, 10.377, 14.046], [4.622, 7.984, 11.872], [9.267, 5.357, 18.103], [7.131, 7.006, 14.313]]}, "structure_after_r2SCAN": {"cell_angstrom": [10.5, 10.5, 27.0], "elements": "Si Si O O O Si O Si Si O O Si O O Si O O O O O O Si O O Si Si Si Si O O O Si O O O O Si O Si O O O O O Si O O O Si O O Si O Si O O Si O O O Si O Si O O O O O Si O Si O Hf O Hf O O O O O O O O O Hf Hf Hf Hf O O O O O O O Hf Hf Hf O O O O O Hf Hf O O O O Hf O Hf O O O Hf O Hf Hf O Hf O O Hf O O O O Hf Hf Hf O Hf O O O O O Hf O Hf O O O O O O Mg O Tm Mg O Tm", "tags": "110100111011100001001011010000100110001000000011011111000101111100111011111111111121212121222112112221222221222212122122121212212121112121111222111111111", "positions_angstrom": [[10.135, 4.262, 12.108], [5.774, 7.581, 9.532], [6.332, 1.3, 5.154], [2.773, 7.343, 11.987], [5.314, 8.679, 8.361], [4.929, 1.329, 6.008], [3.619, 4.746, 12.058], [7.657, 4.115, 10.528], [1.954, 8.025, 13.305], [9.841, 3.925, 6.881], [6.213, 4.697, 11.067], [6.566, 1.458, 11.478], [0.084, 2.824, 11.513], [1.359, 10.039, 5.4], [8.41, 9.022, 7.348], [3.289, 8.158, 5.581], [5.456, 6.79, 6.377], [8.927, 4.885, 11.2], [3.045, 9.826, 7.593], [9.927, 9.384, 6.919], [4.524, 6.582, 9.921], [8.284, 3.799, 7.343], [2.121, 1.515, 10.598], [6.707, 0.821, 13.024], [10.483, 0.13, 6.046], [9.539, 8.747, 12.804], [7.74, 1.018, 5.928], [6.879, 6.454, 7.072], [4.402, 2.863, 6.088], [0.426, 1.409, 6.916], [9.934, 0.741, 9.984], [3.821, 6.833, 6.36], [3.861, 0.31, 5.317], [3.946, 10.167, 15.992], [9.696, 4.276, 13.658], [8.003, 7.577, 6.743], [0.567, 2.962, 7.307], [3.082, 6.84, 7.838], [0.555, 1.957, 10.225], [7.867, 2.301, 6.915], [8.279, 9.181, 8.94], [9.19, 0.723, 5.175], [6.716, 6.516, 8.691], [3.444, 5.372, 5.733], [4.472, 10.071, 8.367], [1.948, 3.514, 6.733], [5.564, 3.866, 13.683], [4.114, -0.01, 9.816], [2.856, 9.693, 5.963], [9.111, 7.263, 13.278], [7.588, 2.684, 11.311], [3.461, 5.815, 8.999], [6.144, 8.246, 10.912], [7.873, 0.598, 14.202], [8.104, 3.951, 8.934], [0.556, 2.949, 8.925], [3.469, 4.04, 6.683], [1.752, 6.754, 14.208], [7.447, 10.14, 6.71], [8.783, 9.688, 13.992], [5.227, 4.841, 12.416], [2.7, 9.15, 14.182], [2.404, 5.729, 11.603], [0.923, 5.294, 12.124], [3.98, 4.497, 8.188], [5.157, 0.792, 7.541], [2.233, 5.54, 9.997], [7.187, 0.426, 10.403], [3.58, 0.877, 11.003], [7.414, 4.981, 6.647], [8.632, 10.21, 10.151], [8.952, 9.284, 11.429], [7.473, 6.229, 17.363], [7.823, 5.401, 15.372], [7.317, 1.329, 17.418], [3.912, 2.253, 15.671], [8.964, -0.041, 17.514], [7.227, 2.871, 16.043], [4.956, 1.816, 11.345], [0.057, 7.507, 15.904], [5.716, 5.179, 17.185], [0.384, 4.86, 15.865], [2.108, 9.379, 21.545], [5.675, 7.617, 17.919], [2.106, 2.695, 20.02], [2.053, 3.719, 16.299], [5.605, 7.944, 20.026], [9.204, 8.947, 16.264], [3.856, 6.54, 19.54], [3.672, 4.853, 15.814], [9.107, 9.375, 21.55], [7.355, 9.062, 19.733], [2.105, 1.318, 21.492], [9.09, 7.713, 17.909], [5.497, 2.484, 17.838], [3.858, 0.029, 21.117], [2.176, 8.956, 16.234], [9.156, 3.52, 15.586], [2.106, 6.569, 21.495], [0.356, 9.062, 19.73], [0.359, 6.541, 19.539], [5.578, 8.847, 14.086], [0.356, 3.812, 19.727], [5.606, 2.695, 20.02], [7.357, 0.028, 21.118], [2.104, 4.127, 21.546], [7.354, 6.542, 19.539], [2.074, 5.126, 17.748], [3.855, 1.291, 19.536], [7.356, 5.278, 21.119], [0.358, 1.29, 19.534], [9.106, 2.694, 20.02], [2.152, -0.055, 17.649], [5.607, 4.123, 21.549], [5.716, -0.072, 17.704], [3.856, 5.279, 21.121], [7.357, 1.29, 19.535], [5.583, 8.914, 16.34], [0.357, 5.278, 21.118], [9.106, 6.565, 21.493], [0.334, 1.04, 17.374], [3.856, 3.813, 19.732], [2.03, 7.658, 17.828], [9.106, 7.944, 20.024], [2.203, 2.451, 17.864], [3.859, 9.065, 19.728], [9.106, 1.314, 21.488], [9.141, 2.415, 17.748], [2.107, 7.945, 20.023], [3.919, 1.094, 17.468], [0.357, 0.029, 21.116], [3.939, 7.676, 16.099], [3.874, 6.218, 17.412], [8.854, 1.811, 14.408], [5.606, 9.373, 21.554], [0.406, 10.028, 15.943], [9.107, 4.125, 21.547], [7.032, 0.184, 15.552], [5.398, 3.71, 15.735], [0.513, 2.371, 15.878], [0.286, 6.209, 17.478], [5.607, 1.313, 21.487], [7.357, 3.813, 19.73], [5.603, 6.564, 21.495], [0.632, 8.806, 12.731], [7.384, 7.91, 15.951], [5.46, 6.351, 12.936], [10.475, 6.088, 14.328], [3.534, 10.34, 12.21], [4.478, 10.684, 14.007], [4.786, 8.102, 12.277], [9.075, 5.118, 17.651], [7.148, 6.934, 14.028]]}, "notes_on_the_results": {"known_limit": "Where our DFT code holds a lanthanide's 4f shell in the core, it uses pslibrary's PAW files with an added f projector. That projector was set by agreement with VASP, so a repeat in VASP isn't wholly independent. "}, "run_times": ["melt and quench of 2 cells with the learned potential PET-MAD, 64 runs (153 atoms): 1,889 to 3,567 s each on 4 vCPUs (AMD EPYC, Intel Xeon).", "r²SCAN relaxation in our DFT code, 128 runs (153 atoms): 100 to 646 s each on 16 vCPUs (AMD EPYC, Intel Xeon).", "HSE06 single point in our DFT code, 4 runs (153 atoms): 414 to 759 s each on 16 vCPUs (AMD EPYC)."]}